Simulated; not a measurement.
{"formula": "FeRhPt2", "space_group": "P4/mmm", "property": "orbital make-up of the electronic states", "method": {"name": "r²SCAN, with Löwdin's projections of the states", "program": "our DFT code", "known_error": "In our tests on 61 crystals, our DFT code and VASP agreed within 0.05 eV on a centre and 1 point on a share nine times in ten, but another choice of orbitals often changes a share by 10 to 60% of itself, and typically moves a centre by 0.1 eV, or by 0.3 for an early metal's d and 0.7 for a metal's p."}, "notes": ["Our DFT code projects the states on free atoms' orbitals, made orthogonal by Löwdin's method, and our own script averages over energy, so counts and shares are approximate.", "A shell's centre is the mean energy of the middle 80% of its filled states, over all its element's atoms, and its marks are the means around their 10% and 90% points. Its count includes its share of the bonds, so a formally empty shell has one too.", "Energies are from the Fermi level, and states are counted down to −12 eV. A shell may have gaps between its marks, so its centre is a mean and needn't be a level. Weight in a distant band can pull a mark far out, and the centre too.", "Densities of states are of both spins, and are converged to about 5%, except beside narrow peaks and in dips. Those at the Fermi level are averaged over about 0.1 eV, so beside a steep edge they take in its tail.", "The rest of the states lies in shells that aren't named, such as most elements' outer s, or in no orbital, as between the atoms. Most metals' empty p shells aren't projected on, so their neighbours' counts and shares take in part of that weight.", "These states are calculated without spin–orbit coupling, which would split Pt 5d.", "The remaining notes are on the crystal's structure and ground state.", "r²SCAN can give a metal moments that are too large, or that the real one lacks, and can choose the wrong order."], "values": {"filled_shells": {"Fe 3d": {"electrons_per_atom": 6.4, "centre_eV": -3.99, "lower_mark_eV": -6.0, "upper_mark_eV": -1.3}, "Rh 4d": {"electrons_per_atom": 8.3, "centre_eV": -2.69, "lower_mark_eV": -5.7, "upper_mark_eV": -0.8}, "Pt 5d": {"electrons_per_atom": 8.9, "centre_eV": -3.82, "lower_mark_eV": -6.2, "upper_mark_eV": -1.2}}, "states_at_the_fermi_level_per_eV_per_atom": 0.63, "mean_states_per_eV_per_atom_in_ranges_from_the_fermi_level": {"−1.5 to 0 eV": 1.06, "−0.3 to 0 eV": 0.59, "0 to 0.3 eV": 0.66, "0 to 1.5 eV": 1.0}, "shares_at_the_fermi_level_percent": {"Pt 5d": 44, "Rh 4d": 34, "Fe 3d": 12, "the rest": 10}, "states_at_the_fermi_level_per_eV_per_atom_of_its_element": {"Fe 3d": 0.31, "Rh 4d": 0.87, "Pt 5d": 0.55}}, "structure": {"cell": {"a": 3.828, "c": 3.899}, "sites": [["Fe", "1a", 0, 0, 0], ["Rh", "1c", 0.5, 0.5, 0], ["Pt", "2e", 0, 0.5, 0.5]], "relaxed_in": "r²SCAN", "starting_structure": "a calculated one from the Open Quantum Materials Database"}, "ground_state": {"method": "r²SCAN", "program": "our DFT code", "energy_above_hull_meV_per_atom": 0, "magnetic_order": "ferromagnetic"}, "notes_on_the_results": {"notes": ["Within 1.5 eV of the Fermi level the density of states, per eV and atom and averaged over about 0.1 eV, is highest (1.66) at the lower end of that range. Within 1.5 eV of the Fermi level it is lowest (0.55) at −0.25 eV."]}, "run_times": {"this_property": ["Our DFT code, r²SCAN single point with density of states (4 atoms, 9×9×9 k-mesh, 17×17×17 k-mesh for the density of states, spin-polarised): 45 s on 4 vCPUs (AMD EPYC)."]}}